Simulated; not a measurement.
{"formula": "SrYGa", "space_group": "Pnma", "property": "electric field gradients and quadrupole couplings", "method": {"name": "r²SCAN", "program": "dft", "known_error": "In our tests on 74 crystals, 83 quadrupole couplings of various elements lay typically 10% from the measured ones, and within 25% four times in five, though small ones can be far off."}, "notes": ["The gradients are for atoms at rest. Vzz is the tensor's principal value of largest size. A coupling is the size of eQVzz/h, for the isotope's tabulated quadrupole moment Q (Stone, IAEA, INDC(NDS)-0833, 2021).", "The remaining notes are on the crystal's structure and ground state.", "In an intermetallic compound, boride, carbide or silicide of a transition metal, the gap in r²SCAN can be too wide as well as too narrow."], "structure": {"cell": {"a": 8.365, "b": 5.102, "c": 8.621}, "sites": [["Sr", "4c", 0.0231, 0.25, 0.1761], ["Y", "4c", 0.1483, 0.25, 0.5859], ["Ga", "4c", 0.294, 0.25, 0.9035]], "relaxed_in": "r²SCAN", "starting_structure": "a calculated one from the Alexandria database"}, "values": {"sites": {"Sr": {"Vzz_1e21_V_per_m2": -1.99, "asymmetry": 0.76, "isotope": "87Sr", "quadrupole_coupling_size_MHz": 14.7, "highest_NQR_line_MHz": 2.33}, "Y": {"Vzz_1e21_V_per_m2": 3.4, "asymmetry": 0.03}, "Ga": {"Vzz_1e21_V_per_m2": -1.42, "asymmetry": 0.74, "Vzz_axis": "along b", "isotope": "69Ga", "quadrupole_coupling_size_MHz": 5.85, "highest_NQR_line_MHz": 3.18}}}, "ground_state": {"method": "r²SCAN", "program": "dft", "energy_above_hull_meV_per_atom": 72, "magnetic_order": "none"}, "notes_on_the_results": {"notes": ["By Löwdin's projections, Ga's p orbital along the axis of Vzz holds 0.97 electrons, and the two across it 0.94 each on average. These counts move charge from anions to cations, so they compare only between sites with like neighbours, and to about 0.03 electron. In our tests an imbalance of under 0.2 electron followed the gradient poorly."]}, "run_times": {"this_property": ["r²SCAN single point with electric field gradients (12 atoms, 108 k-points): 25 s on 4 vCPUs (Intel Xeon).", "r²SCAN single point (12 atoms, 108 k-points): 44 s on 4 vCPUs (Intel Xeon).", "Together these used 4.6 vCPU-minutes."]}}